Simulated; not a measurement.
{"formula": "YIr2AlB", "space_group": "Cmcm", "property": "relaxed structure and formation energy", "method": {"name": "r²SCAN", "program": "dft", "known_error": "On alloys and other crystals with few anions or none in our tests, it missed measured formation enthalpies by 0.05 eV per atom and volumes by 1.5% on average. Its competing phases and elements may have used any of our builds. Put on one zero, their energies agreed within 0.13 meV per atom in nine of ten, but about one magnetic run in fifty ended in another state."}, "notes": ["A learned potential took the relaxation's first steps, and DFT finished it. No distortion of lower symmetry was looked for, except any that an order of spins or orbitals brings, so the crystal may be unstable against one.", "The values with spin–orbit coupling rest on a further run, with no atom moved. All the others leave it out.", "The hull is built from a list of measured and predicted phases of these elements, in the same method. Most of those were relaxed by a learned potential and then loosely by DFT, which in a few left the potential's cell as it was.", "In our tests the cohesive energies of 22 transition metals missed by 0.4 eV per atom on average, and a compound carries its elements' errors in proportion.", "The states at the Fermi level are averaged over about 0.1 eV.", "The formation energy is relative to hcp Y (ferromagnetic in r²SCAN, unlike the real metal; the moments lower that metal by about 40 meV per Y atom), fcc Ir, fcc Al and α-rhombohedral B.", "Our list of phases has no other structure of this formula, so none was compared."], "values": {"formation_energy_eV_per_atom": -0.877, "energy_above_hull_meV_per_atom": 56, "cohesive_energy_eV_per_atom": 6.51, "band_gap_eV": 0.0, "states_at_fermi_level_per_eV_per_atom": 0.4, "unenhanced_sommerfeld_coefficient_mJ_per_K2_per_mol_of_atoms": 0.95, "density_g_per_cm3": 10.47, "volume_Å3_per_atom": 16.21, "magnetic_order": "none", "formation_energy_with_spin_orbit_eV_per_atom": -0.872, "band_gap_with_spin_orbit_eV": 0.0, "states_at_fermi_level_with_spin_orbit_per_eV_per_atom": 0.38, "dimensions_of_bonding": 3, "is_polar": false, "nearest_neighbours_Å": {"Ir–B": 1.91, "Ir–Al": 2.52, "Y–B": 2.76}, "neighbours": {"Y": "4 B at 2.76 Å, 3 Al at 3.16 Å and 4 Ir at 3.25 Å", "Ir": "1 B at 1.91 Å, 3 Al (2 at 2.52 and 1 at 2.54 Å), 3 Ir (1 at 2.77 and 2 at 2.88 Å) and 2 Y at 3.25 Å", "Al": "6 Ir (4 at 2.52 and 2 at 2.54 Å) and 3 Y at 3.16 Å", "B": "2 Ir at 1.91 Å (180° apart) and 4 Y at 2.76 Å [BIr₂Y₄ octahedron, uneven bonds, angles 86 to 94°]"}, "shortest_distances_of_other_pairs_Å": {"Y–Y": 3.82, "Al–Al": 3.98}, "lowest_mixture_of_other_formulas": [{"formula": "IrAl", "space_group": "Pm-3m", "share_of_atoms": 0.3, "formation_energy_eV_per_atom": -1.037, "structure_is_from": "the Materials Project"}, {"formula": "Y2Ir2Al", "space_group": "Immm", "share_of_atoms": 0.25, "formation_energy_eV_per_atom": -0.998, "structure_is_from": "OQMD"}, {"formula": "YIr2B2", "space_group": "Fddd", "share_of_atoms": 0.25, "formation_energy_eV_per_atom": -0.841, "structure_is_from": "the Materials Project"}, {"formula": "YIrB2", "space_group": "Pnma", "share_of_atoms": 0.2, "formation_energy_eV_per_atom": -0.808, "structure_is_from": "our own calculations"}], "energy_above_that_mixture_meV_per_atom": 56}, "structure": {"cell": {"a": 3.978, "b": 11.231, "c": 7.258}, "sites": [["Y", "4c", 0, 0.4466, 0.25], ["Ir", "8f", 0, 0.1657, 0.059], ["Al", "4c", 0, 0.7283, 0.25], ["B", "4a", 0, 0, 0]], "relaxed_in": "r²SCAN", "before_relaxation": {"source": "a calculated one from the Alexandria database", "space_group": "Cmcm", "cell": {"a": 4.002, "b": 11.317, "c": 7.292}, "sites": [["Y", "4c", 0, 0.4475, 0.25], ["Ir", "8f", 0, 0.1662, 0.0587], ["Al", "4c", 0, 0.7282, 0.25], ["B", "4a", 0, 0, 0]]}}, "notes_on_the_results": {"notes": ["No lower state came from starting with parallel spins."]}, "run_times": {"relaxation_and_ground_state": ["The learned potential PET-MAD, first guess at the structure, which DFT may not use (10 atoms): 13 s on 4 vCPUs (AMD EPYC).", "r²SCAN single point, 5 runs (10 atoms): from 8 s (240 k-points, light settings) to 18 s (240 k-points, spin-polarised, light settings) on 4 vCPUs, summing to 62 s.", "r²SCAN relaxation (10 atoms, 240 k-points, 5 steps): 9 s on 16 vCPUs (Intel Xeon).", "r²SCAN single point with band energies (10 atoms, 300 k-points, bands at 244 k-points): 33 s on 16 vCPUs (Intel Xeon).", "r²SCAN single point with density of states (10 atoms, 108 k-points, 864-point k-mesh for the density of states): 8 s on 16 vCPUs (Intel Xeon).", "r²SCAN+SOC single point with density of states (10 atoms, 108 k-points, 864-point k-mesh for the density of states): 26 s on 16 vCPUs (Intel Xeon).", "Together these used 25 vCPU-minutes."]}}